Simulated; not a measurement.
{"film": "CoAl", "face": "CoAl(110)", "precursor": "Co(acac)3", "co_reactants": ["Al(CH3)3"], "abbreviations": {"Hacac": "acetylacetone (enol), C5H8O2", "acac": "acetylacetonate, C5H7O2"}, "about": "A calculated cycle of thermal atomic layer deposition (ALD), in growth on one face of the film itself, so it says nothing of nucleation on another material. Its values are calculated, and use a measurement only where they say so. The precursor and the process may never have been tried, and volatility wasn't calculated. * marks an adsorbed species, (g) a gas and (s) a solid. Formulas show which atoms are joined, and no multiple bonds.", "caveat": "In rev-vdW-DF2's tests of this slab with Cl, CO and an adatom, a finer k-mesh than the energies' moved an energy of adsorption by up to 0.02 eV (0.8%), a wider cell (where the site was the same) by 0.006 eV (0.3%), and more held layers by 0.04 eV (1.9%), where the percentages are of those energies' mean size. The clean slab has no moment in rev-vdW-DF2, but r²SCAN+rVV10 has a magnetic state that is 41 meV an atom lower, which isn't used.", "series": ["Thermal ALD on CoAl(110) with Al(CH3)3, in which the metal's precursor changes", "Thermal ALD on CoAl(110) from Co(acac)3, in which the co-reactant changes", "Thermal ALD from Co(acac)3 and Al(CH3)3, in which the film or its face changes"], "conditions": "Co(acac)3 at 10 Pa for 2 s, then Al(CH3)3 at 100 Pa for 10 s, each followed by 5 s in vacuum. Single Al(CH3)3 units are in equilibrium with larger molecules, which are taken to land as such units with no barrier.", "method": {"slab": "The slab was cut from the crystal at rev-vdW-DF2's lattice (a = 2.839 Å), and is 6.2 Å thick, with its lowest 50% of atoms held and Al and Co outermost. It's the face that NiAl and RhAl have lowest in rev-vdW-DF2, and its surface energy is 5% above that of CoAl's own lowest, (210), at the middle of the film's range of chemical potentials.", "dft": "Plane-wave PAW DFT in our DFT code. Each adsorbed fragment and each step was calculated alone on a slab about 11 to 14 Å wide. Learned potentials proposed poses and paths, and rev-vdW-DF2 gave the structures and the adsorbates' harmonic vibrations. r²SCAN+rVV10, optB88-vdW and RPBE are single points on those. optB88-vdW is close kin to rev-vdW-DF2, so their agreement shows little. RPBE has no dispersion, and can leave a molecule unbound on those structures, which acts as a false barrier to its landing, so its kinetics means little for bulky precursors. r²SCAN+rVV10 would make this slab a magnet, so for states with a moment it ran without spin, and rev-vdW-DF2's change with spin was added. ", "network": "The steps were listed by rule: the loss of each ligand, the scissions of small fragments, chosen transfers of H and of ligands, and the ways to volatile products. A step outside that list may be faster. A metal complex or silane that any of our cycles doses is taken only in the pose in which it lands, even where a step makes it on the face. Some have a form that is lower by 0.2 to about 2 eV, so such a step can be far too slow. A larger ligand breaks down only by the one or two routes that a rough search with the learned potential PET-MAD found easiest, and takes H in one order. That choice matters: for one Ru precursor, adding other cycles' carbon fragments cut the growth 7 to 600 times, and the precursor's own deposition thousands of times. The co-reactant by itself runs on all this cycle's steps, which depend on the precursor's ligands, so its own deposit, and whether growth counts as self-limited, can differ greatly between cycles on one face.", "rates": "Harmonic transition-state theory, on the adsorbates' own modes less a saddle's lowest, with those under 50 cm⁻¹ raised to that, and ideal gases with their full entropy. There's no tunnelling, and equivalent paths count once. Diffusion and a molecule's landing in its adsorbed state are assumed to have no barrier. An atom joins or leaves a solid, with no barrier, as a bare adatom. On a flat face a lone one usually lies well above the solid, so the last ligand may leave more easily at a real step or island. A metal atom can also do so with one of the face's O, as at a kink, and in a further run with one halogen. Either can give etching, which may or may not be real. Where DFT's layers of a compound film's own elements, or of Al or Zn, gather into islands, atoms also pass straight between those and the solids, which can speed etching as well as growth, though a step's values are a lone adatom's. Other atoms first have to leave theirs.", "simulation": "Our own mean-field rate equations, with 15 sites a nm² and nothing fitted to measurements, ran from the clean face for up to 100 cycles. Residues can go on building up for thousands, so even a growth that isn't marked as still changing may later fall, or stop. By-products never return, one with a metal, Si or B but no C or H leaves no faster than its vapour pressure in that functional allows (where it isn't also a reactant, and the calculated solids and 100 Pa of O2 can make it up; RPBE's is often many powers of ten above the others', and can give false etching), and the face keeps its structure. In a cycle, residues stay on top and block the face, and a solid that their chemical potentials favour is only noted. The precursor was also run by itself, on the steps that all its cycles on this face share, and once more with its metal's carbides, nitrides, oxides and phosphides free to grow and one atomic layer of the film within reach. Any carbon of its own can also become graphite, with no barrier, in a third such run, and in no other. In those three its own O, and its N except on a nitride, are crowded as its other fragments are. No other solid has a surface of its own, so the model can miss the growth of an oxide that ends a real window. The cycles ended sooner only where they repeated exactly, or were very slow to integrate. Any others are marked as still changing if their deposit varied by over 5% plus 0.005 atoms a nm² in the last 30, unless they swing. A swing's mean can depend on the time steps. The metal and each calculated compound of the film's two elements can grow, with no barrier to nucleation or to mixing, though a bare metal atom reaches a compound only through its pure solid, and one atomic layer of the earlier film can react in each cycle, or in the whole of a reactant's run by itself. Many windows rest on that depth. Bare foreign adatoms that are under 1e-20 a site name no solid, unless the face also holds islands of them, or bare carbon chains.", "crowding": "A fragment's binding weakens as in DFT's layers of it, or of one with the same two or more atoms other than H, and steeply beyond the densest, which a small cell can make too sharp for a large ligand. Any other, and NH3, is raised by the layer's spreading pressure times its van der Waals footprint, and if it's volatile by at most its binding. Any attraction in DFT's layers is left out, unless single atoms gather into islands. A gas with a calculated vapour pressure counts as volatile above 1e-4 Pa, a sharp switch that can itself start or stop the growth. Only this cycle's own layers lend their curves, so another cycle on this face may crowd the same fragment differently. A molecule that may lie on top of the layer takes almost no room, so one that evaporates slowly can pile up past a layer. A metal complex's saddle is raised as its reactants are, and any other by the mean of its two sides. There are no hydrogen bonds between unlike species, so NH3 and H2O are hindered too much. In 5678 of our rev-vdW-DF2 calculations of a fragment or a saddle in a layer of another, made after this rule was chosen, the mean rise was 0.52 eV, and 0.80 eV by this rule, whose mean error was 0.50 eV (77% of the rises' mean size). 40% of those layers were of O, CO, Cl or F, and 75% on pure metals. A full layer can jam, since a step's products need their whole size in it, which can give a false lack of growth. Growth can be very sensitive to those sizes: making one residue 7% smaller cut one cycle's a hundredfold, and giving fragments that differ only in H their own sizes, in place of one, moved some onsets by over 200 K, in several functionals alike. The model also assumes that H crowds only H, that bare metal atoms crowd only each other, that a co-reactant's own O, N, halogen, Si, B, Al or Zn species crowd only each other (but for O beside a halide or oxide precursor), and that all the rest crowd each other. In DFT's layers those groups do crowd each other. The assumption stands in for a real layer's defects and for reactions on top of it, so the groups' amounts can add up to more than a real face holds. One further run has a single group. Where a layer was calculated in two cells, and its lone fragment binds more strongly in the wider one than in the narrower, that gain is left out, as is any smaller repulsion."}, "checks_against_measurements": ["This model missed our pass mark against published processes (70% of each outcome right, and temperatures within 50 K, better than guessing their median and 75% in order). So did an earlier version, whose cases guided its changes. It ran at its own doses, on flat faces, and is fitted to no case, but wasn't built blind to any. Growth counted, self-limited or not, at any temperature that the paper tried, unless one foreign solid stayed favoured. The figures are rev-vdW-DF2's. Its new cases are too few for a pass. Of 6 processes that grew the metal, it grew it in 3, but all of those are just old cases with one more dose. In 6 that grew an oxide or a nitride, it grew no metal, but nothing else either. For 7 precursors, its temperatures of decomposition were a mean 219 K from the published ones (42% of the absolute temperature; +162 K with its sign), or 120 K (23%; +40 K) if their carbon can become graphite, against 85 K for guessing their median. Many of the published ones are only upper bounds, and one is disputed. On the old cases, which are no test of the changes, it grew the metal in 19 of the 24 that did (RPBE in 4, and rev-vdW-DF2 in 2 if every adsorbate crowds every other), and wrongly in 3 of the 11 that didn't. It was off by 78 K (16%; +58 K) in 18 lowest reported temperatures of growth, against 47 K for guessing, and by 267 K (50%; +255 K) in 8 of decomposition, or 126 K (24%; +37 K) with graphite, against 86 K. Temperatures outside 50 to 650 °C count as those ends, and without graphite 9 of the 15 precursors didn't decompose below 650 °C. Most of the processes that grew the metal burn the ligands of Ru, Rh or Ir, and none confirms the model's growth from a chloride, or of a silicide or an aluminide.", "Against the tabulated enthalpies of 26 whole reactions of 12 precursors (halides, carbonyls and RuO₄), for each molecule of precursor, the mean absolute error was 1.57 eV (47% of the mean size) in rev-vdW-DF2, 1.59 (47%) in r²SCAN+rVV10, 1.94 (57%) in optB88-vdW and 1.76 (52%) in RPBE. Every one was too far uphill in every method, so the methods' spread doesn't show this error. VASP repeated three of them in all but RPBE, and was a further 0.05 to 0.36 eV uphill (2% to 13% of the error). In rev-vdW-DF2, 93 differences between them of over 0.3 eV (5.1 on average) were 15% off, and 95% had the right sign. So rev-vdW-DF2 missed our pass mark (0.5 eV and 15%). For 3 that burn two precursors' ligands, the mean absolute error was 5.53 eV (8.9% of the mean size) in rev-vdW-DF2, 4.46 (7.1%) in r²SCAN+rVV10, 5.67 (9.1%) in optB88-vdW and 4.88 (7.8%) in RPBE. So rev-vdW-DF2 missed our pass mark (the same).", "Against 15 barriers of small molecules on Ru, Rh, Ir and NiAl, derived from measurements (three are those of functionals that match molecular beams, one of them RPBE), the mean absolute error was 0.41 eV (46% of the mean size) in rev-vdW-DF2, 0.50 (55%) in r²SCAN+rVV10, 0.35 (39%) in optB88-vdW and 0.16 (18%) in RPBE. On average rev-vdW-DF2 put the 7 from the gas 0.56 eV (77%) too low, the 5 splittings on the surface 0.29 eV (31%) too low and the 3 recombinations 0.28 eV (22%) too high. In rev-vdW-DF2, 29 differences between them of over 0.2 eV (0.87 on average) were 58% off, and 86% had the right sign. So rev-vdW-DF2 missed our pass mark (0.2 eV and 25%, with differences under 50% off and 85% right in sign). RPBE met it. Trends between faces are barely tested. No measured case had a halogen, a precursor or a large ligand, or was on Mo or a silicide.", "Against 9 binding energies of H, O and small molecules on Ru, Rh and Ir, derived from measurements, the mean absolute error was 0.33 eV (29% of the mean size) in rev-vdW-DF2, 0.49 (43%) in r²SCAN+rVV10, 0.33 (29%) in optB88-vdW and 0.29 (25%) in RPBE. In rev-vdW-DF2, all of them were too strong. RPBE's error is mostly that of NH₃ and two alkanes, which it binds too weakly or not at all. In rev-vdW-DF2, 7 differences between them of over 0.2 eV (0.61 on average) were 25% off, and 100% had the right sign. So rev-vdW-DF2 missed our pass mark (0.2 eV and 25%, with differences under 50% off and 85% right in sign). Trends between faces are barely tested. No measured case had a halogen, a precursor or a large ligand, or was on Mo or a compound."], "this_network": {"fragments": 72, "steps": {"with a saddle": 96, "with no saddle on their lowest proposed path": 3, "with an estimated top": 4}, "layers": 14}, "how_steps_are_given": "Each functional's list is the reaction energy and the barrier (electronic, in eV), and log10 of the rate constant per second at 200, 300 and 400 °C. All are for the bare face, and count from reactants that lie apart, so crowding changes them. A rate is the constant times each reactant's coverage, and a landing's is for one site at its dose's pressure. The bonds and the prefactor are rev-vdW-DF2's, and the prefactor goes with the electronic barrier at 300 °C. The lists of fastest steps rank only scissions, chosen transfers and desorption, and not additions or most other reverse steps, which may be faster.", "cycle": {"simulation": "rev-vdW-DF2's at 400 °C", "outcome": "no growth of CoAl, with solid C favoured", "route": "A closed route for one unit of film, which doesn't run at any useful rate. It's pieced together from the commonest steps in any of that simulation's cycles, with a preference for taking up a co-reactant and for ordinary by-products.", "net": {"reaction": "Co(acac)3(g) + Al(CH3)3(g) → CoAl(s) + 4 CH3CCH(g) + 6 CO(g) + 7 H2(g)", "electronic energy, and free energy at 200, 300 and 400 °C with each gas at 1 bar, in eV": {"rev-vdW-DF2": [16.66, 4.22, 2.06, -0.1], "r²SCAN+rVV10": [18.72, 6.28, 4.12, 1.96], "optB88-vdW": [16.51, 4.06, 1.9, -0.26], "RPBE": [13.81, 1.37, -0.79, -2.95]}, "agreement": "The functionals disagree on the sign at 300 °C, where they differ by up to 4.91 eV, or 221% of its mean size.", "by_other_methods": {"about": "Enthalpy at 298 K, partly from measurement. The gases and the solid's free atoms are in each method, in Gaussians, with rev-vdW-DF2's vibrations. The atoms condense by their elements' measured enthalpies of sublimation (CRC Handbook, 2000), and a compound forms from its elements in rev-vdW-DF2. It has no spin–orbit coupling, whose lowering of a heavy atom would put deposition further downhill. No rate or simulation uses it. Against the tabulated enthalpies of 12 reductions of gaseous halides and oxides by H₂, the mean absolute error was 0.46 eV (20% of the mean size) in ωB97M-V, 0.55 (23%) in ωB97M(2) and 0.35 (15%) in CCSD(T). So ωB97M-V missed our pass mark (0.5 eV and 15%). On the 26 reactions by which the slabs' methods were checked, the mean absolute error was 0.72 eV (21% of the mean size) in ωB97M-V, 0.85 (25%) in ωB97M(2) and 0.32 (9.4%) in CCSD(T). On the 3 that burn ligands, the mean absolute error was 1.68 eV (2.7% of the mean size) in ωB97M-V, 1.68 (2.7%) in ωB97M(2) and 0.32 (2.1%) in CCSD(T) (on the 1 that gave a value). No scored case had Rh or Ir. The double hybrid ωB97M(2) can break down on Ni and Co complexes: it gives 4.0 eV for Ni(CO)4 → Ni + 4 CO, over twice CCSD(T)'s 1.9. No scored case had Co.", "enthalpy_at_25_°C_eV": {"ωB97M-V": 12.71, "ωB97M(2)": 13.24}}}, "doses": [{"dose": "Co(acac)3", "sum": "Co(acac)3(g) + Al* + 5 CCCCC* → CoAl(s) + 7 CCCHCC* + 5 CO(g) + 7 H2(g) + O*", "steps": [{"step": "Co(acac)3(g) → Co(acac)3*", "rev-vdW-DF2": [-2.26, 0.0, 3.6, 3.6, 3.6], "r²SCAN+rVV10": [-2.81, 0.0, 3.6, 3.6, 3.6], "optB88-vdW": [-2.21, 0.0, 3.6, 3.6, 3.6], "RPBE": [1.4, 1.4, -20.6, -18.0, -16.2]}, {"step": "Co(acac)3* → Co(CH3C(O)CHC(CH2)O)(acac)2* + H*", "rev-vdW-DF2": [-1.27, 0.17, 11.9, 12.0, 12.1], "r²SCAN+rVV10": [-1.25, 0.2, 11.6, 11.8, 11.9], "optB88-vdW": [-1.11, 0.25, 11.1, 11.4, 11.5], "RPBE": [0.01, 10.1, 10.6, 10.9], "bonds_at_the_saddle": "C–H 1.35 Å", "log10_prefactor": 13.5}, {"step": "Co(CH3C(O)CHC(CH2)O)(acac)2* → Co(acac)2* + CH3C(O)CHC(CH2)O*", "note": "Its lowest proposed path had no saddle. Any further barrier is the height of a pose on that path over the lowest one.", "rev-vdW-DF2": [-1.16, 0.19, 11.8, 12.2, 12.5], "r²SCAN+rVV10": [-1.12, 10.7, 11.3, 11.7], "optB88-vdW": [-1.0, 0.2, 11.7, 12.2, 12.5], "RPBE": [-1.45, 0.0, 13.0, 13.1, 13.1], "log10_prefactor": 13.9}, {"step": "Co(acac)2* → Co(CH3C(O)CHC(CH2)O)(acac)* + H*", "rev-vdW-DF2": [-0.17, 0.57, 8.5, 9.3, 9.9], "r²SCAN+rVV10": [-0.16, 0.56, 8.7, 9.4, 10.0], "optB88-vdW": [-0.28, 0.58, 8.4, 9.2, 9.8], "RPBE": [-0.62, 0.63, 7.8, 8.8, 9.4], "bonds_at_the_saddle": "C–H 1.52 Å", "log10_prefactor": 14.3}, {"step": "Co(CH3C(O)CHC(CH2)O)(acac)* → Co(acac)* + CH3C(O)CHC(CH2)O*", "note": "Its top is the highest of several saddles.", "rev-vdW-DF2": [-0.45, 0.68, 6.3, 7.5, 8.4], "r²SCAN+rVV10": [-0.1, 1.8, 3.9, 5.3], "optB88-vdW": [-0.27, 0.66, 6.5, 7.7, 8.5], "RPBE": [-0.25, 0.25, 10.8, 11.3, 11.6], "bonds_at_the_saddle": "Co–O 1.98 Å", "log10_prefactor": 13.5}, {"step": "Co(acac)* → Co(CH3C(O)CHC(CH2)O)* + H*", "rev-vdW-DF2": [-0.31, 0.85, 5.7, 7.1, 8.1], "r²SCAN+rVV10": [0.86, 5.6, 7.0, 8.0], "optB88-vdW": [-0.26, 0.84, 5.8, 7.2, 8.2], "RPBE": [-0.51, 0.45, 10.0, 10.7, 11.1], "bonds_at_the_saddle": "C–H 1.47 Å", "log10_prefactor": 14.6}, {"step": "Co(CH3C(O)CHC(CH2)O)* → Co* + CH3C(O)CHC(CH2)O*", "rev-vdW-DF2": [-0.03, 0.49, 6.9, 7.7, 8.4], "r²SCAN+rVV10": [0.1, 6.6, 7.5, 8.2], "optB88-vdW": [0.03, 0.51, 6.7, 7.6, 8.2], "RPBE": [0.47, 0.95, 2.0, 3.7, 4.9], "bonds_at_the_saddle": "Co–O 2.30 Å", "log10_prefactor": 12.1}, {"step": "CH3C(O)CHC(CH2)O* → CH3CCHC(CH2)O* + O*", "times": "3", "rev-vdW-DF2": [-0.26, 0.77, 5.6, 6.9, 7.9], "r²SCAN+rVV10": [-0.47, 0.78, 5.4, 6.8, 7.7], "optB88-vdW": [-0.35, 0.71, 6.2, 7.4, 8.3], "RPBE": [-0.2, 0.93, 3.9, 5.5, 6.7], "bonds_at_the_saddle": "C–O 1.95 Å", "log10_prefactor": 13.7}, {"step": "CH3CCHC(CH2)O* → CH3CCHCCH2* + O*", "times": "3", "rev-vdW-DF2": [-0.65, 0.54, 8.4, 9.3, 9.9], "r²SCAN+rVV10": [-0.66, 0.66, 7.0, 8.1, 8.9], "optB88-vdW": [-0.71, 8.6, 9.4, 10.0], "RPBE": [0.61, 7.6, 8.6, 9.3], "bonds_at_the_saddle": "C–O 1.75 Å", "log10_prefactor": 14.0}, {"step": "CH3CCHCCH2* → CH3CCHCCH* + H*", "times": "3", "rev-vdW-DF2": [-0.69, 0.2, 12.2, 12.4, 12.5], "r²SCAN+rVV10": [-0.86, 0.14, 12.9, 12.9, 13.0], "optB88-vdW": [-0.63, 0.28, 11.3, 11.7, 11.9], "RPBE": [-0.6, 0.27, 11.4, 11.8, 12.0], "bonds_at_the_saddle": "C–H 1.53 Å", "log10_prefactor": 14.2}, {"step": "CH3CCHCCH* → CH2CCHCCH* + H*", "times": "3", "rev-vdW-DF2": [-0.32, 0.72, 5.9, 7.0, 7.8], "r²SCAN+rVV10": [-0.46, 0.74, 5.7, 6.9, 7.7], "optB88-vdW": [-0.22, 0.86, 4.5, 5.8, 6.8], "RPBE": [-0.15, 0.93, 3.7, 5.2, 6.3], "bonds_at_the_saddle": "C–H 1.55 Å", "log10_prefactor": 13.4}, {"step": "CH2CCHCCH* → CHCCHCCH* + H*", "times": "3", "rev-vdW-DF2": [-0.4, 0.42, 9.7, 10.2, 10.6], "r²SCAN+rVV10": [-0.47, 0.4, 9.8, 10.4, 10.8], "optB88-vdW": [-0.3, 0.53, 8.5, 9.2, 9.8], "RPBE": [-0.24, 0.57, 8.0, 8.8, 9.5], "bonds_at_the_saddle": "C–H 1.57 Å", "log10_prefactor": 13.9}, {"step": "CHCCHCCH* → CHCCHCC* + H*", "times": "3", "rev-vdW-DF2": [-0.05, 0.84, 5.5, 6.9, 7.9], "r²SCAN+rVV10": [-0.09, 0.86, 5.3, 6.7, 7.7], "optB88-vdW": [-0.03, 0.87, 5.2, 6.6, 7.6], "RPBE": [-0.02, 0.88, 5.1, 6.5, 7.6], "bonds_at_the_saddle": "C–H 1.53 Å", "log10_prefactor": 14.3}, {"step": "CHCCHCC* → CCCHCC* + H*", "times": "3", "rev-vdW-DF2": [0.23, 1.04, 3.6, 5.3, 6.6], "r²SCAN+rVV10": [0.2, 1.13, 2.6, 4.5, 5.9], "optB88-vdW": [0.27, 1.06, 3.4, 5.2, 6.4], "RPBE": [0.28, 1.09, 3.0, 4.8, 6.1], "bonds_at_the_saddle": "C–H 1.60 Å", "log10_prefactor": 14.5}, {"step": "CCCCC* + H* → CCCHCC*", "times": "4", "rev-vdW-DF2": [-0.65, 1.01, 2.6, 4.4, 5.7], "r²SCAN+rVV10": [-0.72, 1.01, 2.6, 4.4, 5.7], "optB88-vdW": [-0.66, 1.03, 2.3, 4.2, 5.5], "RPBE": [-0.85, 0.91, 3.7, 5.3, 6.5], "bonds_at_the_saddle": "C–H 1.61 Å", "log10_prefactor": 13.3}, {"step": "CCCCC* → CCC* + C2*", "rev-vdW-DF2": [0.12, 1.4, -1.5, 2.9], "r²SCAN+rVV10": [0.07, 1.37, 1.3, 3.1], "optB88-vdW": [0.07, 1.44, -1.9, 0.7, 2.6], "RPBE": [0.06, 1.3, -0.4, 2.0, 3.6], "bonds_at_the_saddle": "C–C 1.91 Å", "log10_prefactor": 13.4}, {"step": "CCC* → C2* + C*", "rev-vdW-DF2": [-0.07, 1.19, 0.1, 2.3, 3.8], "r²SCAN+rVV10": [-0.11, 1.14, 0.7, 2.8, 4.3], "optB88-vdW": [-0.14, 1.2, 0.0, 2.2, 3.8], "RPBE": [0.18, 1.41, -2.2, 0.4, 2.2], "bonds_at_the_saddle": "C–C 1.86 Å", "log10_prefactor": 12.8}, {"step": "C2* → 2 C*", "times": "2", "rev-vdW-DF2": [-0.5, 1.18, 0.6, 2.8, 4.3], "r²SCAN+rVV10": [-0.77, 1.17, 0.7, 2.9, 4.3], "optB88-vdW": [-0.38, 1.28, -0.5, 1.8, 3.5], "RPBE": [-0.2, 1.53, -3.1, -0.4, 1.6], "bonds_at_the_saddle": "C–C 2.00 Å", "log10_prefactor": 13.1}, {"step": "C* + O* → CO*", "times": "5", "rev-vdW-DF2": [-0.25, 1.7, -4.5, -1.4, 0.8], "r²SCAN+rVV10": [-0.12, 1.91, -6.7, -3.2, -0.8], "optB88-vdW": [-0.19, 1.76, -5.2, -1.9, 0.3], "RPBE": [-0.82, 1.52, -2.6, 0.2, 2.1], "bonds_at_the_saddle": "C–O 1.75 Å", "log10_prefactor": 13.5}, {"step": "CO* → CO(g)", "times": "5", "rev-vdW-DF2": [2.3, 2.3, -7.9, -3.8, -0.9], "r²SCAN+rVV10": [2.53, 2.53, -10.3, -5.8, -2.6], "optB88-vdW": [2.23, 2.23, -7.1, -3.2, -0.4], "RPBE": [1.9, 1.9, -3.6, -0.3, 2.1], "log10_prefactor": 16.4}, {"step": "2 H* → H2*, with no saddle by assumption", "times": "7", "note": "Many starts of H2* fell apart as they relaxed on the learned potential PET-MAD, so the simulation lets it split and rejoin with no saddle, beside any path that has one. DFT didn't test that.", "reaction_energy_eV": {"rev-vdW-DF2": 1.43, "r²SCAN+rVV10": 1.67, "optB88-vdW": 1.3, "RPBE": 1.2}}, {"step": "H2* → H2(g)", "times": "7", "rev-vdW-DF2": [0.04, 0.04, 11.6, 11.5, 11.4], "r²SCAN+rVV10": [0.04, 0.04, 11.7, 11.6, 11.5], "optB88-vdW": [0.05, 0.05, 11.5, 11.4, 11.3], "RPBE": [0.0, 0.0, 12.1, 11.9, 11.8], "log10_prefactor": 11.9}, {"step": "Co* → Co(s)", "note": "r²SCAN+rVV10's energy is left out, since the adatom's borrowed change with spin wouldn't cancel against the solid's own. That functional's simulation still uses it.", "reaction_energy_eV": {"rev-vdW-DF2": -0.96, "optB88-vdW": -0.91, "RPBE": -0.7}}, {"step": "Co(s) + Al* → CoAl(s)", "reaction_energy_eV": {"rev-vdW-DF2": -0.65, "r²SCAN+rVV10": -0.53, "optB88-vdW": -0.62, "RPBE": -0.77}}]}, {"dose": "Al(CH3)3", "sum": "Al(CH3)3(g) + 7 CCCHCC* + O* → Al* + 4 CH3CCH(g) + 5 CCCCC* + CO(g)", "steps": [{"step": "Al(CH3)3(g) → Al(CH3)3*", "rev-vdW-DF2": [-1.33, 0.0, 5.0, 4.9, 4.9], "r²SCAN+rVV10": [-1.7, 0.0, 5.0, 4.9, 4.9], "optB88-vdW": [-1.21, 0.0, 5.0, 4.9, 4.9], "RPBE": [-0.18, 0.0, 0.6, 0.4, 0.4]}, {"step": "Al(CH3)3* → Al(CH3)2* + CH3*, with no saddle by assumption", "note": "Many starts of Al(CH3)3* fell apart as they relaxed on the learned potential PET-MAD, so the simulation lets it split and rejoin with no saddle, beside any path that has one. DFT didn't test that.", "reaction_energy_eV": {"rev-vdW-DF2": -0.59, "r²SCAN+rVV10": -0.49, "optB88-vdW": -0.59, "RPBE": -0.69}}, {"step": "CCCHCC* → CCCCC* + H*", "times": "7", "rev-vdW-DF2": [0.65, 1.65, -2.8, 0.0, 2.0], "r²SCAN+rVV10": [0.72, 1.73, -3.5, -0.6, 1.5], "optB88-vdW": [0.66, 1.7, -3.2, -0.3, 1.7], "RPBE": [0.85, 1.76, -3.9, -0.9, 1.2], "bonds_at_the_saddle": "C–H 1.61 Å", "log10_prefactor": 14.6}, {"step": "CCCCC* → CCC* + C2*", "times": "2", "values": "as above"}, {"step": "Al(CH3)2* → Al(CH3)* + CH3*", "note": "Its lowest proposed path had no saddle. Any further barrier is the height of a pose on that path over the lowest one.", "rev-vdW-DF2": [-0.71, 0.0, 13.0, 12.8, 12.6], "r²SCAN+rVV10": [-0.95, 0.0, 13.0, 13.1, 13.1], "optB88-vdW": [-0.56, 0.0, 12.2, 12.0, 11.9], "RPBE": [-0.51, 0.0, 11.5, 11.5, 11.5], "log10_prefactor": 12.8}, {"step": "Al(CH3)* → Al* + CH3*", "rev-vdW-DF2": [0.53, 1.29, -1.5, 0.8, 2.4], "r²SCAN+rVV10": [0.5, 1.38, -2.5, 0.0, 1.7], "optB88-vdW": [0.64, 1.37, -2.4, 0.1, 1.8], "RPBE": [0.96, 1.66, -5.5, -2.5, -0.4], "bonds_at_the_saddle": "Al–C 2.38 Å", "log10_prefactor": 12.1}, {"step": "CH3* → CH2* + H*", "times": "3", "rev-vdW-DF2": [-0.11, 0.39, 9.9, 10.5, 10.9], "r²SCAN+rVV10": [-0.19, 0.43, 9.5, 10.2, 10.6], "optB88-vdW": [-0.01, 0.43, 9.4, 10.1, 10.6], "RPBE": [-0.02, 0.44, 9.4, 10.1, 10.5], "bonds_at_the_saddle": "C–H 1.72 Å", "log10_prefactor": 13.9}, {"step": "CH2* → CH* + H*", "times": "3", "rev-vdW-DF2": [-0.65, 0.05, 12.9, 12.9, 12.9], "r²SCAN+rVV10": [-0.65, 0.06, 12.8, 12.8, 12.9], "optB88-vdW": [-0.65, 0.06, 12.7, 12.8, 12.8], "RPBE": [-0.62, 0.06, 12.8, 12.8, 12.9], "bonds_at_the_saddle": "C–H 1.50 Å", "log10_prefactor": 13.3}, {"step": "CH* → C* + H*", "times": "2", "rev-vdW-DF2": [-0.14, 0.9, 4.3, 5.9, 6.9], "r²SCAN+rVV10": [-0.25, 0.85, 4.9, 6.3, 7.3], "optB88-vdW": [-0.1, 0.95, 3.8, 5.4, 6.6], "RPBE": [0.11, 1.14, 1.8, 3.8, 5.2], "bonds_at_the_saddle": "C–H 1.53 Å", "log10_prefactor": 13.8}, {"step": "C2* + C* → CCC*", "times": "2", "rev-vdW-DF2": [0.07, 1.26, -0.4, 1.9, 3.5], "r²SCAN+rVV10": [0.11, 1.25, -0.3, 2.0, 3.6], "optB88-vdW": [0.14, 1.34, -1.2, 1.3, 3.0], "RPBE": [-0.18, 1.23, -0.1, 2.1, 3.7], "bonds_at_the_saddle": "C–C 1.86 Å", "log10_prefactor": 13.0}, {"step": "CH* + O* → HCO*", "rev-vdW-DF2": [0.74, 1.21, 0.0, 2.2, 3.8], "r²SCAN+rVV10": [0.81, 1.32, -1.2, 1.3, 3.0], "optB88-vdW": [0.81, 1.26, -0.6, 1.8, 3.4], "RPBE": [1.21, 0.0, 2.3, 3.8], "bonds_at_the_saddle": "C–O 1.72 Å", "log10_prefactor": 12.9}, {"step": "HCO* → CO* + H*", "rev-vdW-DF2": [-1.13, 0.62, 7.3, 8.4, 9.1], "r²SCAN+rVV10": [-1.18, 0.78, 5.6, 6.9, 7.9], "optB88-vdW": [0.62, 7.3, 8.3, 9.1], "RPBE": [-1.38, 0.56, 7.9, 8.9, 9.5], "bonds_at_the_saddle": "C–H 1.15 Å", "log10_prefactor": 13.8}, {"step": "CCC* + H* → CHCC*", "times": "4", "rev-vdW-DF2": [0.13, 0.81, 4.2, 5.8, 6.8], "r²SCAN+rVV10": [0.19, 0.9, 3.3, 5.0, 6.2], "optB88-vdW": [0.05, 0.8, 4.3, 5.9, 6.9], "RPBE": [0.15, 0.84, 4.0, 5.5, 6.6], "bonds_at_the_saddle": "C–H 1.68 Å", "log10_prefactor": 12.9}, {"step": "CHCC* + H* → CH2CC*", "times": "4", "rev-vdW-DF2": [-0.03, 0.8, 4.1, 5.7, 6.7], "r²SCAN+rVV10": [0.09, 0.86, 3.5, 5.1, 6.3], "optB88-vdW": [-0.1, 0.85, 3.6, 5.2, 6.3], "RPBE": [-0.39, 0.74, 4.8, 6.2, 7.2], "bonds_at_the_saddle": "C–H 1.62 Å", "log10_prefactor": 12.7}, {"step": "CH2CC* + H* → CH3CC*", "times": "4", "rev-vdW-DF2": [-0.12, 0.87, 3.2, 4.8, 5.9], "r²SCAN+rVV10": [-0.1, 0.9, 2.9, 4.5, 5.7], "optB88-vdW": [-0.16, 0.89, 3.1, 4.7, 5.8], "RPBE": [-0.19, 0.97, 2.2, 4.0, 5.2], "bonds_at_the_saddle": "C–H 1.59 Å", "log10_prefactor": 12.5}, {"step": "CH3CC* + H* → CH3CCH*", "times": "4", "rev-vdW-DF2": [-0.12, 0.87, 3.9, 5.5, 6.7], "r²SCAN+rVV10": [-0.15, 0.93, 3.2, 5.0, 6.2], "optB88-vdW": [-0.15, 0.88, 3.7, 5.4, 6.5], "RPBE": [-0.07, 0.88, 3.8, 5.5, 6.6], "bonds_at_the_saddle": "C–H 1.55 Å", "log10_prefactor": 13.2}, {"step": "CH3CCH* → CH3CCH(g)", "times": "4", "rev-vdW-DF2": [2.92, 2.92, -12.9, -7.6, -4.0], "r²SCAN+rVV10": [3.32, 3.32, -17.2, -11.2, -7.0], "optB88-vdW": [2.78, 2.78, -11.5, -6.4, -2.9], "RPBE": [1.99, 1.99, -3.0, 0.5, 3.0], "log10_prefactor": 18.0}, {"step": "CO* → CO(g)", "values": "as above"}]}]}, "competing_reactions": {"fastest_steps_of_each_reactant_and_ligand": {"Co(acac)3*": [{"step": "Co(acac)3* → Co(CH3C(O)CHC(CH2)O)(acac)2* + H*", "values": "as above"}, {"step": "Co(acac)3* → Co(acac)2* + acac*", "note": "Its top is the highest of several saddles.", "rev-vdW-DF2": [-2.08, 0.36, 10.1, 10.7, 11.2], "r²SCAN+rVV10": [-2.05, 6.8, 8.0, 8.9], "optB88-vdW": [-1.8, 0.32, 10.6, 11.1, 11.5], "RPBE": [-1.2, 0.06, 13.0, 13.1, 13.1], "bonds_at_the_saddle": "Co–O 2.11 Å", "log10_prefactor": 13.9}, {"step": "Co(acac)3* → Co(acac)3(g)", "rev-vdW-DF2": [2.26, 2.26, -1.8, 2.5, 5.5], "r²SCAN+rVV10": [2.81, 2.81, -7.7, -2.3, 1.3], "optB88-vdW": [2.21, 2.21, -1.3, 2.9, 5.8], "RPBE": [-1.4, 0.0, 13.0, 13.1, 13.1], "log10_prefactor": 22.4}], "Al(CH3)3*": [{"step": "Al(CH3)3* → Al(CH3)2* + CH3*", "note": "Its top is the highest of several saddles.", "rev-vdW-DF2": [-0.59, 0.06, 11.9, 12.0, 12.0], "r²SCAN+rVV10": [-0.49, 0.08, 11.6, 11.8, 11.8], "optB88-vdW": [-0.59, 0.08, 11.6, 11.7, 11.8], "RPBE": [-0.69, 0.09, 11.5, 11.7, 11.8], "bonds_at_the_saddle": "Al–C 2.30 Å", "log10_prefactor": 12.5}, {"step": "Al(CH3)3* → Al(CH3)3(g)", "rev-vdW-DF2": [1.33, 1.33, 5.2, 7.5, 9.0], "r²SCAN+rVV10": [1.7, 1.7, 1.2, 4.2, 6.3], "optB88-vdW": [1.21, 1.21, 6.4, 8.5, 9.9], "RPBE": [0.18, 0.18, 13.0, 13.1, 13.1], "log10_prefactor": 19.1}], "acac*": [{"step": "acac* → CH3C(O)CHC(CH2)O* + H*", "rev-vdW-DF2": [-0.35, 0.56, 8.0, 8.9, 9.5], "r²SCAN+rVV10": [-0.32, 0.63, 7.3, 8.3, 9.0], "optB88-vdW": [-0.31, 0.61, 7.5, 8.4, 9.1], "RPBE": [-0.24, 0.73, 6.2, 7.4, 8.2], "bonds_at_the_saddle": "C–H 1.50 Å", "log10_prefactor": 13.8}, {"step": "acac* → CH3CCHC(CH3)O* + O*", "rev-vdW-DF2": [-0.28, 0.57, 7.5, 8.5, 9.3], "r²SCAN+rVV10": [-0.36, 0.65, 6.7, 7.8, 8.6], "optB88-vdW": [-0.37, 0.45, 8.8, 9.6, 10.1], "RPBE": [-0.24, 0.53, 7.9, 8.9, 9.5], "bonds_at_the_saddle": "C–O 1.76 Å", "log10_prefactor": 13.5}, {"step": "acac* → CH3C(CH)O* + CH3CO*", "rev-vdW-DF2": [-0.08, 0.64, 7.1, 8.2, 9.0], "r²SCAN+rVV10": [-0.05, 0.81, 5.2, 6.7, 7.7], "optB88-vdW": [-0.1, 0.61, 7.4, 8.5, 9.3], "RPBE": [-0.33, 0.48, 8.7, 9.6, 10.2], "bonds_at_the_saddle": "C–C 1.85 Å", "log10_prefactor": 13.8}], "CH3*": [{"step": "CH3* → CH2* + H*", "values": "as above"}, {"step": "CH3* → CH3(g)", "rev-vdW-DF2": [2.3, 2.3, -7.2, -3.0, -0.2], "r²SCAN+rVV10": [2.32, 2.32, -7.3, -3.2, -0.3], "optB88-vdW": [2.18, 2.18, -5.8, -1.9, 0.8], "RPBE": [1.69, 1.69, -0.7, 2.3, 4.4], "log10_prefactor": 17.2}]}, "the_precursor_alone": {"about": "One dose and purge of the precursor on the clean face at 400 °C, in rev-vdW-DF2's simulation.", "gases_given_off_less_taken_up_per_nm2": {"H2(g)": 6.4, "Co(acac)3(g)": -0.66, "CO(g)": 0.4}, "left_on_each_nm2": {"O*": 3.6, "CCCHCC*": 1.0, "CCC*": 0.97, "Co*": 0.23, "C*": 0.23, "CCCCC*": 0.21}, "one_of_its_routes": "Co(acac)3(g) → Co(s) + 3 CCCHCC* + 9 H2(g) + 6 O*", "steps": [{"step": "Co(acac)3(g) → Co(acac)3*", "values": "as above"}, {"step": "Co(acac)3* → Co(CH3C(O)CHC(CH2)O)(acac)2* + H*", "values": "as above"}, {"step": "Co(CH3C(O)CHC(CH2)O)(acac)2* → Co(acac)2* + CH3C(O)CHC(CH2)O*", "values": "as above"}, {"step": "Co(acac)2* → Co(CH3C(O)CHC(CH2)O)(acac)* + H*", "values": "as above"}, {"step": "Co(CH3C(O)CHC(CH2)O)(acac)* → Co(acac)* + CH3C(O)CHC(CH2)O*", "values": "as above"}, {"step": "Co(acac)* → Co(CH3C(O)CHC(CH2)O)* + H*", "values": "as above"}, {"step": "Co(CH3C(O)CHC(CH2)O)* → Co* + CH3C(O)CHC(CH2)O*", "values": "as above"}, {"step": "CH3C(O)CHC(CH2)O* → CH3CCHC(CH2)O* + O*", "times": "3", "values": "as above"}, {"step": "CH3CCHC(CH2)O* → CH3CCHCCH2* + O*", "times": "3", "values": "as above"}, {"step": "CH3CCHCCH2* → CH3CCHCCH* + H*", "times": "3", "values": "as above"}, {"step": "CH3CCHCCH* → CH2CCHCCH* + H*", "times": "3", "values": "as above"}, {"step": "CH2CCHCCH* → CHCCHCCH* + H*", "times": "3", "values": "as above"}, {"step": "CHCCHCCH* → CHCCHCC* + H*", "times": "3", "values": "as above"}, {"step": "CHCCHCC* → CCCHCC* + H*", "times": "3", "values": "as above"}, {"step": "2 H* → H2*, with no saddle by assumption", "times": "9", "values": "as above"}, {"step": "H2* → H2(g)", "times": "9", "values": "as above"}, {"step": "Co* → Co(s)", "values": "as above"}]}, "by_thermodynamics": {"about": "Each reactant's most favourable overall reaction by itself or with the film, whatever its rate, among the calculated solids and this network's gases, by rev-vdW-DF2's free energy at 300 °C.", "Co(acac)3": {"reaction": "4 CoAl(s) + Co(acac)3(g) → 2 Al2O3(s) + 5 Co(s) + 39/4 C(s) + 21/4 CH4(g)", "electronic energy, and free energy at 200, 300 and 400 °C with each gas at 1 bar, in eV": {"rev-vdW-DF2": [-19.05, -21.28, -21.65, -22.0], "r²SCAN+rVV10": [-20.88, -23.1, -23.48, -23.82], "optB88-vdW": [-20.06, -22.29, -22.66, -23.01], "RPBE": [-15.67, -17.89, -18.27, -18.62]}, "agreement": "The functionals agree on the sign at 300 °C, where they differ by up to 5.21 eV, or 24% of its mean size."}, "Al(CH3)3": {"reaction": "Al(CH3)3(g) → 1/4 Al4C3(s) + 9/4 CH4(g)", "electronic energy, and free energy at 200, 300 and 400 °C with each gas at 1 bar, in eV": {"rev-vdW-DF2": [-1.58, -1.92, -1.98, -2.05], "r²SCAN+rVV10": [-1.71, -2.04, -2.11, -2.17], "optB88-vdW": [-1.54, -1.87, -1.94, -2.01], "RPBE": [-1.28, -1.62, -1.69, -1.75]}, "agreement": "The functionals agree on the sign at 300 °C, where they differ by up to 0.42 eV, or 22% of its mean size."}}, "decomposition_in_the_gas": {"method": "Single points in Gaussian bases in our DFT code, on PBE0-D3(BJ) structures, for the single steps that a search with the learned potential OrbMol-v2 found likeliest. Saddles have transition-state theory's rates, and bonds that break without one a ceiling, from rejoining at every collision. The rates are for 10 Pa of the vapour in 100 Pa of N2, and are forward ones alone, so less is lost where the products rejoin. Surfaces, chains and routes of several steps aren't counted, and can be far faster. Against 5 measured rates of silanes' and aluminium alkyls' eliminations at high pressure, the rates were off by a mean factor of 18.1 in ωB97M-V, 19.8 in PBE0-D3(BJ) and 86.0 in r²SCAN-D4. As free-energy barriers, in ωB97M-V, 8 differences between them of over 0.2 eV (0.68 on average) were 29% off, and 100% had the right sign. So ωB97M-V missed our pass mark (tenfold, with differences under 50% off and 85% right in sign). No transition metal's rate was checked, nor the slowing at low pressure. These rates aren't in the simulation.", "Co(acac)3": {"fastest_at_400_°C": "Co(acac)3 → Co(acac)2 + acac", "doubts": ["Some of these results are doubtful; see the notes after them."], "log10 of a ceiling on the calculated channels' forward rate per second at 200, 300 and 400 °C": {"ωB97M-V": [3.7, 6.5, 6.8], "PBE0-D3(BJ)": [6.1, 6.8, 6.8], "r²SCAN-D4": [-4.1, 0.7, 4.1], "ωB97M(2)": [-4.9, 0.1, 3.5]}, "notes_on_the_results": {"doubts": ["The fastest channel, Co(acac)3 → Co(acac)2 + acac, needs a change of spin, so its real rate may be lower by many powers of ten."]}}, "Al(CH3)3": {"fastest_at_400_°C": "Al(CH3)3 → Al(CH3)2 + CH3", "log10 of a ceiling on the calculated channels' forward rate per second at 200, 300 and 400 °C": {"ωB97M-V": [-21.6, -14.8, -9.9], "PBE0-D3(BJ)": [-18.9, -12.6, -8.1], "r²SCAN-D4": [-17.6, -11.4, -7.1], "ωB97M(2)": [-21.1, -14.3, -9.6], "CCSD(T)": [-20.3, -13.7, -9.0]}}}}, "simulated_growth": {"about": "Simulated every 25 °C. Growth is the metal's atoms a nm² in the last cycle, and counts from 0.15. It's unlimited, as in chemical vapour deposition, if it's over 30 or if a dose of the precursor by itself still deposits over a quarter as much after 200 to 1,900 s of it, on the shared steps, which lack any traps or routes that this cycle's add. That deposit may then still be changing, by tenfold or more. What one reactant deposits otherwise is named at about that share, and etching is a net loss of the metal. Such rates assume an endless supply of gas. Self-limited growth needn't be saturated, since the cycle may clear the residues that stop a reactant by itself. A window is where growth is self-limited, the metal's share of the deposit is within 9 at.% of the film's, the precursor doesn't go on depositing with its residues, and no foreign solid is named. One is named only if it's favoured at the end of every dose (in unlimited growth, of the precursor's), among the elements and the incomplete set of compounds, nearly all binary, that were calculated. The face also has to hold over one atom a nm² of each of its foreign elements, even if only in whole ligands, so a solid may be favoured within a window too. Of several, the one that gains most for each of its atoms is named, though another may be more stable. All four functionals put every checked deposition from a halide, a carbonyl or RuO4 too far uphill, by about half of its enthalpy's mean size, so a lack of growth, or etching, may be false even where they agree.", "doubt": "The precursor's carbon has no sink in the model's main runs, so any that stays shuts the face, and limits the growth by assumption. A lack of deposition by the precursor alone, or a window's upper end, is therefore no sign that it's stable. In the other limit, if its carbon can also become graphite with no barrier, which may be too easy, the precursor alone first goes on depositing at 550 °C in rev-vdW-DF2. Only bare C atoms and chains become graphite, so any other fragments can jam the face, and delay that by over 100 K.", "rev-vdW-DF2": {"outcomes": {"50 to 650 °C": "no growth of CoAl, with solid C favoured"}, "°C": [100, 150, 200, 250, 300, 350, 400], "Co in a cycle": [0, 0, 0, 0, 0, 0, 0], "Al in a cycle": [0, 0, 0, 0, 0, 0, 0], "Co from the precursor alone, with no sink for its carbon": [0, 0, 0, 0, 0, 0, 0.017], "Co from the precursor alone, if its residues can form solids, and its carbon graphite, with no barrier": [0, 0, 0, 0, 0, 0, 0], "C left in broken ligands by its first dose": [12, 11, 10, 10, 10, 10, 9.6], "at_400_°C_where_the_cycles_give_no_growth": {"left_on_each_nm2": {"Al(CH3)*": 6.6, "Al*": 2.4, "CCCCC*": 2.2, "CCCHCC*": 1.3}}}, "r²SCAN+rVV10": {"outcomes": {"50 to 650 °C": "no growth of CoAl, with solid C favoured"}, "°C": [100, 150, 200, 250, 300, 350, 400], "Co in a cycle": [0, 0, 0, 0, 0, 0, 0], "Al in a cycle": [0, 0, 0, 0, 0, 0, 0], "Co from the precursor alone, with no sink for its carbon": [0, 0, 0, 0, 0, 0, 0], "Co from the precursor alone, if its residues can form solids, and its carbon graphite, with no barrier": [0, 0, 0, 0.011, 0, 0, 0], "C left in broken ligands by its first dose": [11, 11, 11, 11, 11, 10]}, "optB88-vdW": {"outcomes": {"50 to 650 °C": "no growth of CoAl, with solid C favoured"}, "°C": [100, 150, 200, 250, 300, 350, 400], "Co in a cycle": [0, 0, 0, 0, 0, 0, 0], "Al in a cycle": [0, 0, 0, 0, 0, 0, 0], "Co from the precursor alone, with no sink for its carbon": [0, 0, 0, 0, 0, 0, 0.013], "Co from the precursor alone, if its residues can form solids, and its carbon graphite, with no barrier": [0, 0, 0, 0.0071, 0, 0, 0], "C left in broken ligands by its first dose": [11, 11, 9.9, 9.9, 10, 9.9, 9.7], "at_400_°C_where_the_cycles_give_no_growth": {"left_on_each_nm2": {"Al(CH3)*": 6.6, "Al*": 3.6, "CCCCC*": 2.6, "CCC*": 0.66}}}, "RPBE": {"outcomes": {"50 to 650 °C": "no growth of CoAl, with solid C favoured"}, "°C": [100, 150, 200, 250, 300, 350, 400], "Co in a cycle": [0, 0, 0, 0, 0, 0, 0], "Al in a cycle": [0, 0, 0, 0, 0, 0, 0], "Co from the precursor alone, with no sink for its carbon": [0, 0, 0, 0, 0, 0, 0], "Co from the precursor alone, if its residues can form solids, and its carbon graphite, with no barrier": [0, 0, 0, 0, 0, 0, 0], "C left in broken ligands by its first dose": [0, 0, 0, 0, 0, 0, 0], "at_400_°C_where_the_cycles_give_no_growth": {"left_on_each_nm2": {"Al(CH3)*": 4.4, "Al*": 2.8, "CCC*": 2.7, "CCCCC*": 0.97}}}, "rev-vdW-DF2, if every adsorbate crowds every other": {"50 to 150 °C": "no growth of CoAl, with solid C favoured", "175 °C": "no growth of CoAl, with solid Al2O3 favoured", "200 to 650 °C": "no growth of CoAl, with solid C favoured"}}, "one_simulated_cycle": {"about": "Cycle 100 of rev-vdW-DF2's simulation at 400 °C, on each nm². Only the largest amounts are given.", "doses": [{"dose": "Co(acac)3", "gases_given_off_less_taken_up": {}, "left_after_its_purge": {"Al(CH3)*": 6.6, "Al*": 2.4, "CCCCC*": 2.2, "CCCHCC*": 1.3, "CCC*": 0.23}, "change_in_solids": {}}, {"dose": "Al(CH3)3", "gases_given_off_less_taken_up": {}, "left_after_its_purge": {"Al(CH3)*": 6.6, "Al*": 2.4, "CCCCC*": 2.2, "CCCHCC*": 1.3, "CCC*": 0.23}, "change_in_solids": {}}]}, "simulated_window_up_to_400_°C": {"rev-vdW-DF2": "none", "r²SCAN+rVV10": "none", "optB88-vdW": "none", "RPBE": "none", "agreement": "No functional has one.", "rev-vdW-DF2, if every adsorbate crowds every other": "none"}}